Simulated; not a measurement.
{"formula": "YNi4Ag", "space_group": "F-43m", "property": "Bader charges", "method": {"name": "r²SCAN, with Bader's analysis of the density", "program": "our DFT code", "known_error": "In our tests on over 100 crystals, our DFT code's and VASP's mean charges of an element differed by 0.01 e in the median, and by about 0.3 e at most, in perchlorates, where our DFT code's match a calculation with all the electrons."}, "notes": ["A Bader charge is not an oxidation state: in a salt it's usually smaller, and in an alloy it also counts how the atoms share the space.", "Our own script averages the atoms' charges, and gives any maximum of the density on a bond between two like atoms of a non-metal or metalloid to those atoms.", "Electrons between the atoms, as in an electride, count as an atom's unless the density has a maximum there."], "caution": "The crystal's structure or ground state is in some doubt; see the notes after the results.", "values": {"mean_charges_e": {"Y": 1.66, "Ni": -0.34, "Ag": -0.28}, "mean_basin_volumes_Å3": {"Y": 13.3, "Ni": 13.1, "Ag": 17.4}}, "structure": {"cell": {"a": 6.927}, "sites": [["Y", "4a", 0, 0, 0], ["Ni", "16e", 0.6242, 0.6242, 0.6242], ["Ag", "4c", 0.25, 0.25, 0.25]], "relaxed_in": "r²SCAN", "starting_structure": "a calculated one from the Open Quantum Materials Database"}, "ground_state": {"method": "r²SCAN", "program": "our DFT code", "energy_above_hull_meV_per_atom": 27, "magnetic_order": "ferromagnetic"}, "notes_on_the_results": {"notes": ["The remaining notes are on the crystal's structure and ground state.", "DFT often gives a metal weak moments that the real one lacks, so this one's may not be real."]}, "run_times": {"this_property": ["Our DFT code, r²SCAN single point with Bader charges (6 atoms, 10×10×10 k-mesh, spin-polarised): 30 s on 4 vCPUs (AMD EPYC)."]}}